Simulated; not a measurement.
{"formula": "Na3Li2AlSi2O8", "space_group": "Cmce", "property": "refractive index and optical absorption", "method": {"name": "r²SCAN by independent particles, moved to HSE06's gap, without excitons, local fields, phonons or spin–orbit coupling", "program": "dft", "known_error": "In our tests on 54 crystals with direct gaps over 1.2 eV, it missed the refractive index measured below the gap by 3% on average, while Abbe numbers were about a quarter too high, and absorption near the edge was often only half the measured."}, "notes": ["The remaining notes are on the crystal's structure and ground state.", "The gap in r²SCAN is typically 20 to 30% too narrow, by our tests."], "values": {"refractive_index_at_long_wavelengths": 1.55, "electronic_permittivity": 2.4, "refractive_index_at_589_nm": 1.56, "birefringence_at_long_wavelengths": 0.003, "birefringence_at_589_nm": 0.004, "abbe_number": 67, "onset_of_direct_absorption_at_1_per_μm_eV": 6.57, "onset_above_band_gap_eV": 0.6, "onset_of_direct_absorption_at_10_per_μm_eV": 7.59, "direct_absorption_at_589_nm_per_μm": 0, "efficiency_of_an_ideal_solar_cell_0.5_μm_thick_by_direct_absorption_percent": 0.0}, "structure": {"cell": {"a": 14.016, "b": 14.638, "c": 7.096}, "sites": [["Na", "8d", 0.1211, 0, 0], ["Na", "8e", 0.25, 0.1511, 0.25], ["Na", "8f", 0, 0.135, 0.7508], ["Li", "16g", 0.0942, 0.2418, 0.0128], ["Al", "8d", 0.337, 0, 0], ["Si", "8e", 0.25, 0.3446, 0.25], ["Si", "8f", 0, 0.0978, 0.2837], ["O", "8f", 0, 0.133, 0.0678], ["O", "8f", 0, 0.1713, 0.4488], ["O", "16g", 0.0943, 0.029, 0.3046], ["O", "16g", 0.1547, 0.2171, 0.7647], ["O", "16g", 0.2422, 0.0886, 0.561]], "relaxed_in": "r²SCAN", "starting_structure": "a calculated one from the Materials Project"}, "ground_state": {"method": "r²SCAN", "program": "dft", "energy_above_hull_meV_per_atom": 4, "magnetic_order": "none"}, "notes_on_the_results": {"notes": ["Every transition is moved up by 1.07 eV, which makes the least direct gap 5.98 eV, as in HSE06. That is also its band gap.", "The transition across r²SCAN's least direct gap, at Γ, is forbidden or nearly so: its Kane energy 2|p|²/m is under 0.01 eV. The first transition at that point whose mean Kane energy is 1 eV or more lies 0.82 eV higher.", "Direct absorption that is under 1 per μm, but can still matter in a thick piece, begins at the least direct gap of 5.98 eV.", "Some polarisation reaches 1 per μm at 6.42 eV, and at 6.76 eV all of them do, a spread of 0.34 eV. By axis, it is first reached at 6.42 eV along a, 6.76 eV along b and 6.61 eV along c.", "Up to 13 eV, the mean ε₂, smoothed by 0.1 eV, has a peak of 2.4 at 10.7 eV.", "The onsets share the error of HSE06's gap. In our tests on crystals other than halides to which it gave 4 to 6 eV, HSE06 missed 14 measured band gaps by 0.4 eV on average, nearly always too narrow, and 28 edges of absorption by as much, either way."]}, "run_times": {"this_property": ["HSE06 single point with band energies (64 atoms, 8 k-points, bands at 3 k-points): 34 s on 32 vCPUs (AMD EPYC).", "r²SCAN single point with independent-particle optics (64 atoms, 24 k-points, 12-point k-mesh for the optics, 351 bands, k·p interpolation between the k-points): 68 s on 16 vCPUs (AMD EPYC).", "r²SCAN single point with independent-particle optics (64 atoms, 24 k-points, 1 k-point for the optics, 110 empty bands): 37 s on 16 vCPUs (AMD EPYC).", "Together these used 46 vCPU-minutes."]}}